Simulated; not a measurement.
{"material": "amorphous Si₀.₅Sr₀.₅O₁.₀₉N₀.₂₇ on GaN", "family": "amorphous insulators on GaN and silicon carbide", "design": {"channel": "GaN", "host": "Si", "guest": "Sr", "share": 0.5, "nitrogen": 0.2}, "what": "one periodic stack of amorphous Si₀.₅Sr₀.₅O₁.₀₉N₀.₂₇ and GaN(0001), with two interfaces", "formula": "Ga120Sr25H18N136O60Si25", "method": "Quenched from the melt with the learned potential PET-MAD, and partly relaxed in r²SCAN with the channel's inner planes held. The barriers use this stack's line-up, HSE06 edges for the channel, and dielectric-dependent PBE0 edges for the vibrating glass. The channel is two mirrored halves, whose backs are capped with hydrogen and face each other across a gap.", "check_against_measurements": {"summary": "Barriers for holes were compared with 18 photoemission values from three groups, mostly of simple oxides on GaN. A change of insulator within one group's values was 0.63 eV off, against 1.03 eV for predicting no change, but among the metal oxides alone it was hardly better than predicting no change. Barriers for electrons failed the same check (1.6 eV off, no better than no change), and oxynitrides, the interface's own dipole and the other properties are unchecked.", "properties": {"barrier for holes": {"bar": "missed, with an error in a change of 0.63 eV, where 0.5 was allowed and predicting no change gives 1.03", "least_change_taken_as_resolved": "0.65 eV"}}, "failed": {"barrier for electrons": "an error in a change of 1.63 eV, against a bar of 0.50 and 1.60 for predicting no change"}}, "caveats": ["By our own rule, a cell is partly crystallised if its cations' strongest Bragg peak is over half a perfect crystal's. Glassy ones have 0.15 to 0.4 of it, and some lie between.", "The hybrid's gaps of these glasses can miss those of real films by about 2 eV either way. Silica's is 9.9 eV against a measured 8.9 (Afanas'ev and Stesmans, 2000), and MgO's barriers on GaN are 2.3 eV for holes and 0.1 for electrons, against a measured 1.2 and 2.8 (Supardan and colleagues, 2019)."], "caution": "Some of these results are doubtful; see the notes after them.", "against_photoemission": "This very pair wasn't compared. In the check's SiO₂ on GaN, the barrier for holes is within 0.1 eV of the median of 2 series of measurements (whose values span 1.2 eV). Nitrogen moves the valence edge, and this design may miss by another amount.", "quench_ps": 13.8, "partly_crystallised": false, "strongest_bragg_peak_of_the_cations": 0.206, "barriers_ev": {"electrons": 1.357, "holes": 1.086}, "r2scan_gap_at_one_k_point_ev": 1.226, "largest_force_left_ev_angstrom": 0.087, "structure_from_learned_potential": {"lattice_angstrom": [[9.567, 5.524, 0.0], [-9.567, 5.524, 0.0], [0.0, 0.0, 49.686]], "sites_fractional": [["Ga", 0.0134, 0.498, 0.5637], ["Ga", 0.1611, 0.8362, 0.5652], ["Ga", 0.9928, 0.0003, 0.5653], ["Ga", 0.1614, 0.3513, 0.566], ["Ga", 0.3092, 0.6458, 0.5659], ["Ga", 0.3276, 0.1674, 0.5632], ["Ga", 0.5077, 0.5, 0.5646], ["Ga", 0.6575, 0.8251, 0.5641], ["Ga", 0.4852, 0.9914, 0.5649], ["Ga", 0.6698, 0.3333, 0.5649], ["Ga", 0.8379, 0.666, 0.5641], ["Ga", 0.8252, 0.1567, 0.5633], ["N", 0.1639, 0.6758, 0.5504], ["N", 0.3262, 0.0001, 0.5508], ["N", 0.1603, 0.1745, 0.5539], ["N", 0.3417, 0.4985, 0.5517], ["N", 0.4857, 0.8222, 0.5539], ["N", 0.5013, 0.3309, 0.552], ["N", 0.6697, 0.6655, 0.5515], ["N", 0.8241, 0.9921, 0.5506], ["N", 0.6573, 0.1596, 0.5533], ["N", 0.8392, 0.4975, 0.5521], ["N", 0.998, 0.8367, 0.5513], ["N", 0.9869, 0.3215, 0.5501], ["Ga", 0.1668, 0.6687, 0.5119], ["Ga", 0.3319, 0.9992, 0.5121], ["Ga", 0.1649, 0.168, 0.5134], ["Ga", 0.3348, 0.4998, 0.5126], ["Ga", 0.4975, 0.8313, 0.5134], ["Ga", 0.5003, 0.3333, 0.5125], ["Ga", 0.6673, 0.6667, 0.5123], ["Ga", 0.8327, 0.9989, 0.5121], ["Ga", 0.6655, 0.1659, 0.5129], ["Ga", 0.8347, 0.4998, 0.5127], ["Ga", 0.0003, 0.8338, 0.5124], ["Ga", 0.9986, 0.3317, 0.5117], ["N", 0.0, 0.5, 0.4995], ["N", 0.1667, 0.8333, 0.4995], ["N", 0.0, 0.0, 0.4995], ["N", 0.1667, 0.3333, 0.4995], ["N", 0.3333, 0.6667, 0.4995], ["N", 0.3333, 0.1667, 0.4995], ["N", 0.5, 0.5, 0.4995], ["N", 0.6667, 0.8333, 0.4995], ["N", 0.5, 0.0, 0.4995], ["N", 0.6667, 0.3333, 0.4995], ["N", 0.8333, 0.6667, 0.4995], ["N", 0.8333, 0.1667, 0.4995], ["Ga", 0.0, 0.5, 0.4602], ["Ga", 0.1667, 0.8333, 0.4602], ["Ga", 0.0, 0.0, 0.4602], ["Ga", 0.1667, 0.3333, 0.4602], ["Ga", 0.3333, 0.6667, 0.4602], ["Ga", 0.3333, 0.1667, 0.4602], ["Ga", 0.5, 0.5, 0.4602], ["Ga", 0.6667, 0.8333, 0.4602], ["Ga", 0.5, 0.0, 0.4602], ["Ga", 0.6667, 0.3333, 0.4602], ["Ga", 0.8333, 0.6667, 0.4602], ["Ga", 0.8333, 0.1667, 0.4602], ["N", 0.1667, 0.6667, 0.4473], ["N", 0.3333, 1.0, 0.4473], ["N", 0.1667, 0.1667, 0.4473], ["N", 0.3333, 0.5, 0.4473], ["N", 0.5, 0.8333, 0.4473], ["N", 0.5, 0.3333, 0.4473], ["N", 0.6667, 0.6667, 0.4473], ["N", 0.8333, 1.0, 0.4473], ["N", 0.6667, 0.1667, 0.4473], ["N", 0.8333, 0.5, 0.4473], ["N", 0.0, 0.8333, 0.4473], ["N", 1.0, 0.3333, 0.4473], ["Ga", 0.1667, 0.6667, 0.4079], ["Ga", 0.3333, 1.0, 0.4079], ["Ga", 0.1667, 0.1667, 0.4079], ["Ga", 0.3333, 0.5, 0.4079], ["Ga", 0.5, 0.8333, 0.4079], ["Ga", 0.5, 0.3333, 0.4079], ["Ga", 0.6667, 0.6667, 0.4079], ["Ga", 0.8333, 1.0, 0.4079], ["Ga", 0.6667, 0.1667, 0.4079], ["Ga", 0.8333, 0.5, 0.4079], ["Ga", 0.0, 0.8333, 0.4079], ["Ga", 1.0, 0.3333, 0.4079], ["N", 0.0, 0.5, 0.395], ["N", 0.1667, 0.8333, 0.395], ["N", 0.0, 0.0, 0.395], ["N", 0.1667, 0.3333, 0.395], ["N", 0.3333, 0.6667, 0.395], ["N", 0.3333, 0.1667, 0.395], ["N", 0.5, 0.5, 0.395], ["N", 0.6667, 0.8333, 0.395], ["N", 0.5, 0.0, 0.395], ["N", 0.6667, 0.3333, 0.395], ["N", 0.8333, 0.6667, 0.395], ["N", 0.8333, 0.1667, 0.395], ["Ga", 0.0, 0.5, 0.3556], ["Ga", 0.1667, 0.8333, 0.3556], ["Ga", 0.0, 0.0, 0.3556], ["Ga", 0.1667, 0.3333, 0.3556], ["Ga", 0.3333, 0.6667, 0.3556], ["Ga", 0.3333, 0.1667, 0.3556], ["Ga", 0.5, 0.5, 0.3556], ["Ga", 0.6667, 0.8333, 0.3556], ["Ga", 0.5, 0.0, 0.3556], ["Ga", 0.6667, 0.3333, 0.3556], ["Ga", 0.8333, 0.6667, 0.3556], ["Ga", 0.8333, 0.1667, 0.3556], ["N", 0.1667, 0.6667, 0.3427], ["N", 0.3333, 1.0, 0.3427], ["N", 0.1667, 0.1667, 0.3427], ["N", 0.3333, 0.5, 0.3427], ["N", 0.5, 0.8333, 0.3427], ["N", 0.5, 0.3333, 0.3427], ["N", 0.6667, 0.6667, 0.3427], ["N", 0.8333, 1.0, 0.3427], ["N", 0.6667, 0.1667, 0.3427], ["N", 0.8333, 0.5, 0.3427], ["N", 0.0, 0.8333, 0.3427], ["N", 1.0, 0.3333, 0.3427], ["H", 0.3333, 1.0, 0.3222], ["H", 0.1667, 0.1667, 0.3222], ["H", 0.3333, 0.5, 0.3222], ["H", 0.5, 0.8333, 0.3222], ["H", 0.6667, 0.6667, 0.3222], ["H", 0.6667, 0.1667, 0.3222], ["H", 0.8333, 0.5, 0.3222], ["H", 0.0, 0.8333, 0.3222], ["H", 1.0, 0.3333, 0.3222], ["Ga", 0.0076, 0.5047, 0.9978], ["Ga", 0.1785, 0.8356, 0.9994], ["Ga", 0.001, 0.9958, 0.9995], ["Ga", 0.1569, 0.3234, 0.0021], ["Ga", 0.3403, 0.6662, 0.9942], ["Ga", 0.33, 0.1632, 0.0005], ["Ga", 0.4995, 0.5014, 0.0079], ["Ga", 0.6671, 0.8294, 0.9967], ["Ga", 0.5285, 0.0149, 0.0008], ["Ga", 0.6755, 0.3376, 0.9981], ["Ga", 0.8443, 0.6712, 0.0001], ["Ga", 0.8188, 0.1595, 0.9991], ["N", 0.1782, 0.6676, 0.012], ["N", 0.3501, 0.0068, 0.012], ["N", 0.1645, 0.1611, 0.0145], ["N", 0.3284, 0.4962, 0.0123], ["N", 0.5046, 0.8334, 0.0112], ["N", 0.5022, 0.3339, 0.0118], ["N", 0.6713, 0.667, 0.0125], ["N", 0.8324, 0.9964, 0.011], ["N", 0.6735, 0.1806, 0.0163], ["N", 0.839, 0.5038, 0.0123], ["N", 0.0068, 0.8356, 0.014], ["N", 0.9917, 0.3285, 0.0122], ["Ga", 0.1684, 0.6667, 0.0511], ["Ga", 0.3356, 0.0002, 0.0517], ["Ga", 0.1659, 0.1652, 0.0529], ["Ga", 0.3302, 0.5005, 0.0526], ["Ga", 0.4998, 0.8324, 0.051], ["Ga", 0.501, 0.3309, 0.0525], ["Ga", 0.6702, 0.6698, 0.0527], ["Ga", 0.8334, 0.9999, 0.0512], ["Ga", 0.6675, 0.1683, 0.0538], ["Ga", 0.8345, 0.5001, 0.0515], ["Ga", 0.0016, 0.8342, 0.0524], ["Ga", 0.9969, 0.3328, 0.0516], ["N", 0.0, 0.5, 0.0652], ["N", 0.1667, 0.8333, 0.0652], ["N", 0.0, 0.0, 0.0652], ["N", 0.1667, 0.3333, 0.0652], ["N", 0.3333, 0.6667, 0.0652], ["N", 0.3333, 0.1667, 0.0652], ["N", 0.5, 0.5, 0.0652], ["N", 0.6667, 0.8333, 0.0652], ["N", 0.5, 0.0, 0.0652], ["N", 0.6667, 0.3333, 0.0652], ["N", 0.8333, 0.6667, 0.0652], ["N", 0.8333, 0.1667, 0.0652], ["Ga", 0.0, 0.5, 0.1045], ["Ga", 0.1667, 0.8333, 0.1045], ["Ga", 0.0, 0.0, 0.1045], ["Ga", 0.1667, 0.3333, 0.1045], ["Ga", 0.3333, 0.6667, 0.1045], ["Ga", 0.3333, 0.1667, 0.1045], ["Ga", 0.5, 0.5, 0.1045], ["Ga", 0.6667, 0.8333, 0.1045], ["Ga", 0.5, 0.0, 0.1045], ["Ga", 0.6667, 0.3333, 0.1045], ["Ga", 0.8333, 0.6667, 0.1045], ["Ga", 0.8333, 0.1667, 0.1045], ["N", 0.1667, 0.6667, 0.1174], ["N", 0.3333, 1.0, 0.1174], ["N", 0.1667, 0.1667, 0.1174], ["N", 0.3333, 0.5, 0.1174], ["N", 0.5, 0.8333, 0.1174], ["N", 0.5, 0.3333, 0.1174], ["N", 0.6667, 0.6667, 0.1174], ["N", 0.8333, 1.0, 0.1174], ["N", 0.6667, 0.1667, 0.1174], ["N", 0.8333, 0.5, 0.1174], ["N", 0.0, 0.8333, 0.1174], ["N", 1.0, 0.3333, 0.1174], ["Ga", 0.1667, 0.6667, 0.1568], ["Ga", 0.3333, 1.0, 0.1568], ["Ga", 0.1667, 0.1667, 0.1568], ["Ga", 0.3333, 0.5, 0.1568], ["Ga", 0.5, 0.8333, 0.1568], ["Ga", 0.5, 0.3333, 0.1568], ["Ga", 0.6667, 0.6667, 0.1568], ["Ga", 0.8333, 1.0, 0.1568], ["Ga", 0.6667, 0.1667, 0.1568], ["Ga", 0.8333, 0.5, 0.1568], ["Ga", 0.0, 0.8333, 0.1568], ["Ga", 1.0, 0.3333, 0.1568], ["N", 0.0, 0.5, 0.1697], ["N", 0.1667, 0.8333, 0.1697], ["N", 0.0, 0.0, 0.1697], ["N", 0.1667, 0.3333, 0.1697], ["N", 0.3333, 0.6667, 0.1697], ["N", 0.3333, 0.1667, 0.1697], ["N", 0.5, 0.5, 0.1697], ["N", 0.6667, 0.8333, 0.1697], ["N", 0.5, 0.0, 0.1697], ["N", 0.6667, 0.3333, 0.1697], ["N", 0.8333, 0.6667, 0.1697], ["N", 0.8333, 0.1667, 0.1697], ["Ga", 0.0, 0.5, 0.2091], ["Ga", 0.1667, 0.8333, 0.2091], ["Ga", 0.0, 0.0, 0.2091], ["Ga", 0.1667, 0.3333, 0.2091], ["Ga", 0.3333, 0.6667, 0.2091], ["Ga", 0.3333, 0.1667, 0.2091], ["Ga", 0.5, 0.5, 0.2091], ["Ga", 0.6667, 0.8333, 0.2091], ["Ga", 0.5, 0.0, 0.2091], ["Ga", 0.6667, 0.3333, 0.2091], ["Ga", 0.8333, 0.6667, 0.2091], ["Ga", 0.8333, 0.1667, 0.2091], ["N", 0.1667, 0.6667, 0.222], ["N", 0.3333, 1.0, 0.222], ["N", 0.1667, 0.1667, 0.222], ["N", 0.3333, 0.5, 0.222], ["N", 0.5, 0.8333, 0.222], ["N", 0.5, 0.3333, 0.222], ["N", 0.6667, 0.6667, 0.222], ["N", 0.8333, 1.0, 0.222], ["N", 0.6667, 0.1667, 0.222], ["N", 0.8333, 0.5, 0.222], ["N", 0.0, 0.8333, 0.222], ["N", 1.0, 0.3333, 0.222], ["H", 0.3333, 1.0, 0.2425], ["H", 0.1667, 0.1667, 0.2425], ["H", 0.3333, 0.5, 0.2425], ["H", 0.5, 0.8333, 0.2425], ["H", 0.6667, 0.6667, 0.2425], ["H", 0.6667, 0.1667, 0.2425], ["H", 0.8333, 0.5, 0.2425], ["H", 0.0, 0.8333, 0.2425], ["H", 1.0, 0.3333, 0.2425], ["O", 0.7752, 0.325, 0.6652], ["O", 0.8656, 0.3262, 0.7155], ["O", 0.0243, 0.7477, 0.8101], ["O", 0.5718, 0.7441, 0.7882], ["N", 0.1585, 0.2068, 0.9187], ["Si", 0.6985, 0.5111, 0.614], ["O", 0.1745, 0.2551, 0.6646], ["O", 0.3197, 0.1451, 0.6002], ["O", 0.3877, 0.1706, 0.914], ["O", 0.4881, 0.1521, 0.8679], ["O", 0.6759, 0.3969, 0.6997], ["Si", 0.1179, 0.6229, 0.8605], ["N", 0.949, 0.9596, 0.6029], ["O", 0.6336, 0.3799, 0.9003], ["Si", 0.2371, 0.4144, 0.676], ["O", 0.5833, 0.7438, 0.7074], ["Sr", 0.6424, 0.1285, 0.6334], ["Si", 0.4907, 0.2463, 0.7592], ["Si", 0.7056, 0.209, 0.9464], ["O", 0.3103, 0.2572, 0.8729], ["Si", 0.3104, 0.0045, 0.6142], ["O", 0.5946, 0.131, 0.9179], ["O", 0.2588, 0.0682, 0.8369], ["O", 0.666, 0.7892, 0.9601], ["N", 0.9301, 0.6048, 0.6756], ["O", 0.1662, 0.9258, 0.7583], ["O", 0.3493, 0.1762, 0.7375], ["O", 0.5378, 0.4122, 0.7604], ["Si", 0.3862, 0.2021, 0.85], ["Sr", 0.5638, 0.9276, 0.7342], ["O", 0.0784, 0.8909, 0.6928], ["O", 0.662, 0.8361, 0.6016], ["Sr", 0.6043, 0.5465, 0.8715], ["Si", 0.1443, 0.8433, 0.8978], ["O", 0.5625, 0.8382, 0.9169], ["Sr", 0.006, 0.2209, 0.7324], ["Sr", 0.8721, 0.518, 0.932], ["O", 0.5625, 0.7074, 0.8412], ["O", 0.3568, 0.0548, 0.6452], ["Si", 0.8999, 0.5981, 0.8223], ["O", 0.8142, 0.1194, 0.6005], ["O", 0.6935, 0.3655, 0.6026], ["O", 0.7544, 0.6865, 0.7359], ["Sr", 0.2952, 0.9083, 0.8118], ["Sr", 0.8108, 0.0094, 0.9328], ["N", 0.1843, 0.8651, 0.963], ["O", 0.217, 0.4129, 0.7089], ["O", 0.019, 0.7919, 0.9203], ["Sr", 0.4046, 0.9064, 0.9429], ["Sr", 0.499, 0.3887, 0.9438], ["Sr", 0.6495, 0.2371, 0.8084], ["Si", 0.7645, 0.473, 0.6703], ["Si", 0.1483, 0.1614, 0.952], ["Si", 0.9794, 0.8277, 0.6137], ["O", 0.8832, 0.7043, 0.9634], ["Sr", 0.4685, 0.4893, 0.8018], ["O", 0.3006, 0.196, 0.9647], ["O", 0.823, 0.4824, 0.7986], ["O", 0.9121, 0.0715, 0.8562], ["Si", 0.8307, 0.045, 0.8279], ["O", 0.2105, 0.3562, 0.8147], ["N", 0.3937, 0.1445, 0.7855], ["Si", 0.9524, 0.7664, 0.6769], ["O", 0.5008, 0.3416, 0.835], ["O", 0.0773, 0.3571, 0.7714], ["O", 0.1231, 0.5168, 0.8821], ["Si", 0.0967, 0.2542, 0.7922], ["N", 0.6743, 0.3313, 0.9602], ["O", 0.0618, 0.6527, 0.7487], ["O", 0.1122, 0.2736, 0.9663], ["Si", 0.5384, 0.2131, 0.899], ["Si", 0.2466, 0.0966, 0.7665], ["Si", 0.8056, 0.9745, 0.6124], ["O", 0.2911, 0.8538, 0.9013], ["O", 0.8545, 0.2625, 0.9314], ["Si", 0.7492, 0.8008, 0.7155], ["O", 0.938, 0.1748, 0.8082], ["Sr", 0.1259, 0.566, 0.7928], ["N", 0.6534, 0.9867, 0.8256], ["O", 0.4056, 0.4918, 0.6694], ["N", 0.3768, 0.6581, 0.9568], ["Sr", 0.9679, 0.0388, 0.6737], ["O", 0.1564, 0.9928, 0.8884], ["N", 0.1572, 0.4986, 0.59], ["O", 0.0302, 0.5177, 0.9621], ["O", 0.167, 0.5008, 0.6633], ["O", 0.6287, 0.2333, 0.7557], ["N", 0.6668, 0.4949, 0.6474], ["Sr", 0.0601, 0.5616, 0.63], ["Sr", 0.1498, 0.4533, 0.9332], ["Sr", 0.6071, 0.7051, 0.6531], ["O", 0.5995, 0.1128, 0.6977], ["Sr", 0.7983, 0.4942, 0.748], ["O", 0.7729, 0.9785, 0.6443], ["Si", 0.5289, 0.7115, 0.939], ["O", 0.3051, 0.7917, 0.7728], ["N", 0.8529, 0.6586, 0.6031], ["Si", 0.208, 0.8019, 0.7496], ["Sr", 0.3264, 0.0292, 0.6948], ["O", 0.2595, 0.7139, 0.8431], ["N", 0.1484, 0.8568, 0.6052], ["Sr", 0.908, 0.872, 0.7684], ["O", 0.9901, 0.5304, 0.8384], ["Si", 0.0318, 0.8422, 0.9532], ["Si", 0.7256, 0.2707, 0.6979], ["Sr", 0.9962, 0.893, 0.8463], ["Sr", 0.1016, 0.5661, 0.7054], ["N", 0.8361, 0.9684, 0.7251], ["Si", 0.2458, 0.1542, 0.8999], ["O", 0.5535, 0.5047, 0.6017], ["O", 0.4412, 0.9867, 0.6018], ["Sr", 0.4794, 0.8471, 0.872], ["O", 0.5331, 0.5901, 0.9205], ["N", 0.1209, 0.1345, 0.7745], ["O", 0.0655, 0.7307, 0.8732], ["O", 0.2945, 0.8343, 0.7215], ["N", 0.671, 0.0708, 0.968], ["O", 0.8047, 0.6274, 0.8426], ["Si", 0.6302, 0.8201, 0.8165], ["O", 0.9699, 0.8348, 0.6463], ["Sr", 0.3882, 0.3148, 0.6367], ["Sr", 0.4819, 0.4952, 0.7182], ["Sr", 0.1096, 0.3068, 0.8606], ["O", 0.8067, 0.7706, 0.6853], ["O", 0.8141, 0.8942, 0.815], ["N", 0.0162, 0.9924, 0.9594]]}, "structure_after_r2scan": {"lattice_angstrom": [[9.567, 5.524, 0.0], [-9.567, 5.524, 0.0], [0.0, 0.0, 49.686]], "sites_fractional": [["Ga", 0.0147, 0.4992, 0.5639], ["Ga", 0.1635, 0.8382, 0.5652], ["Ga", 0.9944, 0.0014, 0.5651], ["Ga", 0.1631, 0.3531, 0.5662], ["Ga", 0.3108, 0.6469, 0.5658], ["Ga", 0.3298, 0.1693, 0.5635], ["Ga", 0.5099, 0.501, 0.5649], ["Ga", 0.6597, 0.8266, 0.5643], ["Ga", 0.4874, 0.9931, 0.565], ["Ga", 0.6714, 0.3344, 0.5649], ["Ga", 0.8401, 0.6674, 0.5641], ["Ga", 0.8273, 0.1582, 0.5633], ["N", 0.1653, 0.6769, 0.5504], ["N", 0.3283, 0.0017, 0.551], ["N", 0.1622, 0.1753, 0.554], ["N", 0.3437, 0.4997, 0.5517], ["N", 0.4877, 0.8238, 0.554], ["N", 0.5029, 0.332, 0.5521], ["N", 0.6715, 0.6669, 0.5516], ["N", 0.8259, 0.9933, 0.5506], ["N", 0.6593, 0.1608, 0.5533], ["N", 0.8406, 0.4987, 0.5521], ["N", 0.0001, 0.8381, 0.5513], ["N", 0.9888, 0.3232, 0.5501], ["Ga", 0.1668, 0.6688, 0.5119], ["Ga", 0.3322, 0.9995, 0.5122], ["Ga", 0.1654, 0.1684, 0.5135], ["Ga", 0.3351, 0.4999, 0.5126], ["Ga", 0.4976, 0.8315, 0.5134], ["Ga", 0.5005, 0.3335, 0.5126], ["Ga", 0.6674, 0.6669, 0.5125], ["Ga", 0.8328, 0.999, 0.5121], ["Ga", 0.6656, 0.1661, 0.5129], ["Ga", 0.835, 0.5, 0.5127], ["Ga", 0.0005, 0.834, 0.5124], ["Ga", 0.9988, 0.3319, 0.5117], ["N", 0.0, 0.5, 0.4995], ["N", 0.1667, 0.8333, 0.4995], ["N", 0.0, 0.0, 0.4995], ["N", 0.1667, 0.3333, 0.4995], ["N", 0.3333, 0.6667, 0.4995], ["N", 0.3333, 0.1667, 0.4995], ["N", 0.5, 0.5, 0.4995], ["N", 0.6667, 0.8333, 0.4995], ["N", 0.5, 0.0, 0.4995], ["N", 0.6667, 0.3333, 0.4995], ["N", 0.8333, 0.6667, 0.4995], ["N", 0.8333, 0.1667, 0.4995], ["Ga", 0.0, 0.5, 0.4602], ["Ga", 0.1667, 0.8333, 0.4602], ["Ga", 0.0, 0.0, 0.4602], ["Ga", 0.1667, 0.3333, 0.4602], ["Ga", 0.3333, 0.6667, 0.4602], ["Ga", 0.3333, 0.1667, 0.4602], ["Ga", 0.5, 0.5, 0.4602], ["Ga", 0.6667, 0.8333, 0.4602], ["Ga", 0.5, 0.0, 0.4602], ["Ga", 0.6667, 0.3333, 0.4602], ["Ga", 0.8333, 0.6667, 0.4602], ["Ga", 0.8333, 0.1667, 0.4602], ["N", 0.1667, 0.6667, 0.4473], ["N", 0.3333, 1.0, 0.4473], ["N", 0.1667, 0.1667, 0.4473], ["N", 0.3333, 0.5, 0.4473], ["N", 0.5, 0.8333, 0.4473], ["N", 0.5, 0.3333, 0.4473], ["N", 0.6667, 0.6667, 0.4473], ["N", 0.8333, 1.0, 0.4473], ["N", 0.6667, 0.1667, 0.4473], ["N", 0.8333, 0.5, 0.4473], ["N", 0.0, 0.8333, 0.4473], ["N", 1.0, 0.3333, 0.4473], ["Ga", 0.1667, 0.6667, 0.4079], ["Ga", 0.3333, 1.0, 0.4079], ["Ga", 0.1667, 0.1667, 0.4079], ["Ga", 0.3333, 0.5, 0.4079], ["Ga", 0.5, 0.8333, 0.4079], ["Ga", 0.5, 0.3333, 0.4079], ["Ga", 0.6667, 0.6667, 0.4079], ["Ga", 0.8333, 1.0, 0.4079], ["Ga", 0.6667, 0.1667, 0.4079], ["Ga", 0.8333, 0.5, 0.4079], ["Ga", 0.0, 0.8333, 0.4079], ["Ga", 1.0, 0.3333, 0.4079], ["N", 0.0, 0.5, 0.395], ["N", 0.1667, 0.8333, 0.395], ["N", 0.0, 0.0, 0.395], ["N", 0.1667, 0.3333, 0.395], ["N", 0.3333, 0.6667, 0.395], ["N", 0.3333, 0.1667, 0.395], ["N", 0.5, 0.5, 0.395], ["N", 0.6667, 0.8333, 0.395], ["N", 0.5, 0.0, 0.395], ["N", 0.6667, 0.3333, 0.395], ["N", 0.8333, 0.6667, 0.395], ["N", 0.8333, 0.1667, 0.395], ["Ga", 0.0, 0.5, 0.3556], ["Ga", 0.1667, 0.8333, 0.3556], ["Ga", 0.0, 0.0, 0.3556], ["Ga", 0.1667, 0.3333, 0.3556], ["Ga", 0.3333, 0.6667, 0.3556], ["Ga", 0.3333, 0.1667, 0.3556], ["Ga", 0.5, 0.5, 0.3556], ["Ga", 0.6667, 0.8333, 0.3556], ["Ga", 0.5, 0.0, 0.3556], ["Ga", 0.6667, 0.3333, 0.3556], ["Ga", 0.8333, 0.6667, 0.3556], ["Ga", 0.8333, 0.1667, 0.3556], ["N", 0.1667, 0.6667, 0.3427], ["N", 0.3333, 1.0, 0.3427], ["N", 0.1667, 0.1667, 0.3427], ["N", 0.3333, 0.5, 0.3427], ["N", 0.5, 0.8333, 0.3427], ["N", 0.5, 0.3333, 0.3427], ["N", 0.6667, 0.6667, 0.3427], ["N", 0.8333, 1.0, 0.3427], ["N", 0.6667, 0.1667, 0.3427], ["N", 0.8333, 0.5, 0.3427], ["N", 0.0, 0.8333, 0.3427], ["N", 1.0, 0.3333, 0.3427], ["H", 0.3333, 1.0, 0.3222], ["H", 0.1667, 0.1667, 0.3222], ["H", 0.3333, 0.5, 0.3222], ["H", 0.5, 0.8333, 0.3222], ["H", 0.6667, 0.6667, 0.3222], ["H", 0.6667, 0.1667, 0.3222], ["H", 0.8333, 0.5, 0.3222], ["H", 0.0, 0.8333, 0.3222], ["H", 1.0, 0.3333, 0.3222], ["Ga", 0.0057, 0.5042, 0.998], ["Ga", 0.176, 0.8355, 0.9992], ["Ga", 0.9992, 0.9956, 0.9999], ["Ga", 0.1552, 0.3233, 0.0025], ["Ga", 0.339, 0.6656, 0.9945], ["Ga", 0.3282, 0.1636, 0.0007], ["Ga", 0.4982, 0.5016, 0.0084], ["Ga", 0.6653, 0.8295, 0.9969], ["Ga", 0.5276, 0.0149, 0.0006], ["Ga", 0.6737, 0.3371, 0.9982], ["Ga", 0.8426, 0.6709, 0.0004], ["Ga", 0.8179, 0.1599, 0.9992], ["N", 0.1765, 0.6678, 0.0119], ["N", 0.3485, 0.0068, 0.0117], ["N", 0.163, 0.161, 0.0147], ["N", 0.327, 0.496, 0.0126], ["N", 0.5034, 0.8335, 0.0114], ["N", 0.5007, 0.3338, 0.012], ["N", 0.6702, 0.6674, 0.0126], ["N", 0.8307, 0.9967, 0.0112], ["N", 0.6726, 0.1804, 0.0163], ["N", 0.8373, 0.5035, 0.0124], ["N", 0.0055, 0.8355, 0.0141], ["N", 0.9904, 0.3287, 0.0125], ["Ga", 0.1682, 0.6667, 0.051], ["Ga", 0.3356, 0.0002, 0.0515], ["Ga", 0.1656, 0.1651, 0.053], ["Ga", 0.3297, 0.5005, 0.0527], ["Ga", 0.4997, 0.8326, 0.051], ["Ga", 0.5008, 0.3308, 0.0525], ["Ga", 0.6703, 0.67, 0.0527], ["Ga", 0.8331, 0.0, 0.0513], ["Ga", 0.6674, 0.1683, 0.0537], ["Ga", 0.8343, 0.5, 0.0515], ["Ga", 0.0015, 0.8341, 0.0525], ["Ga", 0.9965, 0.3328, 0.0517], ["N", 0.0, 0.5, 0.0652], ["N", 0.1667, 0.8333, 0.0652], ["N", 0.0, 0.0, 0.0652], ["N", 0.1667, 0.3333, 0.0652], ["N", 0.3333, 0.6667, 0.0652], ["N", 0.3333, 0.1667, 0.0652], ["N", 0.5, 0.5, 0.0652], ["N", 0.6667, 0.8333, 0.0652], ["N", 0.5, 0.0, 0.0652], ["N", 0.6667, 0.3333, 0.0652], ["N", 0.8333, 0.6667, 0.0652], ["N", 0.8333, 0.1667, 0.0652], ["Ga", 0.0, 0.5, 0.1045], ["Ga", 0.1667, 0.8333, 0.1045], ["Ga", 0.0, 0.0, 0.1045], ["Ga", 0.1667, 0.3333, 0.1045], ["Ga", 0.3333, 0.6667, 0.1045], ["Ga", 0.3333, 0.1667, 0.1045], ["Ga", 0.5, 0.5, 0.1045], ["Ga", 0.6667, 0.8333, 0.1045], ["Ga", 0.5, 0.0, 0.1045], ["Ga", 0.6667, 0.3333, 0.1045], ["Ga", 0.8333, 0.6667, 0.1045], ["Ga", 0.8333, 0.1667, 0.1045], ["N", 0.1667, 0.6667, 0.1174], ["N", 0.3333, 1.0, 0.1174], ["N", 0.1667, 0.1667, 0.1174], ["N", 0.3333, 0.5, 0.1174], ["N", 0.5, 0.8333, 0.1174], ["N", 0.5, 0.3333, 0.1174], ["N", 0.6667, 0.6667, 0.1174], ["N", 0.8333, 1.0, 0.1174], ["N", 0.6667, 0.1667, 0.1174], ["N", 0.8333, 0.5, 0.1174], ["N", 0.0, 0.8333, 0.1174], ["N", 1.0, 0.3333, 0.1174], ["Ga", 0.1667, 0.6667, 0.1568], ["Ga", 0.3333, 1.0, 0.1568], ["Ga", 0.1667, 0.1667, 0.1568], ["Ga", 0.3333, 0.5, 0.1568], ["Ga", 0.5, 0.8333, 0.1568], ["Ga", 0.5, 0.3333, 0.1568], ["Ga", 0.6667, 0.6667, 0.1568], ["Ga", 0.8333, 1.0, 0.1568], ["Ga", 0.6667, 0.1667, 0.1568], ["Ga", 0.8333, 0.5, 0.1568], ["Ga", 0.0, 0.8333, 0.1568], ["Ga", 1.0, 0.3333, 0.1568], ["N", 0.0, 0.5, 0.1697], ["N", 0.1667, 0.8333, 0.1697], ["N", 0.0, 0.0, 0.1697], ["N", 0.1667, 0.3333, 0.1697], ["N", 0.3333, 0.6667, 0.1697], ["N", 0.3333, 0.1667, 0.1697], ["N", 0.5, 0.5, 0.1697], ["N", 0.6667, 0.8333, 0.1697], ["N", 0.5, 0.0, 0.1697], ["N", 0.6667, 0.3333, 0.1697], ["N", 0.8333, 0.6667, 0.1697], ["N", 0.8333, 0.1667, 0.1697], ["Ga", 0.0, 0.5, 0.2091], ["Ga", 0.1667, 0.8333, 0.2091], ["Ga", 0.0, 0.0, 0.2091], ["Ga", 0.1667, 0.3333, 0.2091], ["Ga", 0.3333, 0.6667, 0.2091], ["Ga", 0.3333, 0.1667, 0.2091], ["Ga", 0.5, 0.5, 0.2091], ["Ga", 0.6667, 0.8333, 0.2091], ["Ga", 0.5, 0.0, 0.2091], ["Ga", 0.6667, 0.3333, 0.2091], ["Ga", 0.8333, 0.6667, 0.2091], ["Ga", 0.8333, 0.1667, 0.2091], ["N", 0.1667, 0.6667, 0.222], ["N", 0.3333, 1.0, 0.222], ["N", 0.1667, 0.1667, 0.222], ["N", 0.3333, 0.5, 0.222], ["N", 0.5, 0.8333, 0.222], ["N", 0.5, 0.3333, 0.222], ["N", 0.6667, 0.6667, 0.222], ["N", 0.8333, 1.0, 0.222], ["N", 0.6667, 0.1667, 0.222], ["N", 0.8333, 0.5, 0.222], ["N", 0.0, 0.8333, 0.222], ["N", 1.0, 0.3333, 0.222], ["H", 0.3333, 1.0, 0.2425], ["H", 0.1667, 0.1667, 0.2425], ["H", 0.3333, 0.5, 0.2425], ["H", 0.5, 0.8333, 0.2425], ["H", 0.6667, 0.6667, 0.2425], ["H", 0.6667, 0.1667, 0.2425], ["H", 0.8333, 0.5, 0.2425], ["H", 0.0, 0.8333, 0.2425], ["H", 1.0, 0.3333, 0.2425], ["O", 0.7925, 0.3339, 0.6645], ["O", 0.8767, 0.3292, 0.7153], ["O", 0.0184, 0.7509, 0.8106], ["O", 0.5783, 0.7487, 0.789], ["N", 0.1513, 0.2058, 0.9195], ["Si", 0.7041, 0.5133, 0.6139], ["O", 0.1825, 0.2686, 0.668], ["O", 0.3255, 0.1503, 0.6007], ["O", 0.3813, 0.173, 0.9143], ["O", 0.4765, 0.1506, 0.8682], ["O", 0.6912, 0.404, 0.6992], ["Si", 0.1115, 0.6246, 0.861], ["N", 0.9536, 0.9633, 0.6029], ["O", 0.628, 0.3784, 0.9003], ["Si", 0.2539, 0.4318, 0.6777], ["O", 0.5973, 0.7604, 0.7067], ["Sr", 0.6495, 0.1347, 0.6337], ["Si", 0.4906, 0.2499, 0.7592], ["Si", 0.6991, 0.2065, 0.9463], ["O", 0.3013, 0.2589, 0.8734], ["Si", 0.315, 0.0088, 0.6145], ["O", 0.586, 0.1292, 0.918], ["O", 0.2488, 0.0742, 0.8367], ["O", 0.6633, 0.7916, 0.9602], ["N", 0.9425, 0.6124, 0.6751], ["O", 0.168, 0.9317, 0.7601], ["O", 0.3464, 0.1818, 0.7382], ["O", 0.5427, 0.4168, 0.7608], ["Si", 0.3774, 0.2049, 0.8504], ["Sr", 0.5873, 0.9526, 0.7324], ["O", 0.0917, 0.8978, 0.6917], ["O", 0.6665, 0.8399, 0.6018], ["Sr", 0.6007, 0.5494, 0.8725], ["Si", 0.1383, 0.8439, 0.8985], ["O", 0.5576, 0.8382, 0.9172], ["Sr", 0.0273, 0.2318, 0.7317], ["Sr", 0.867, 0.5164, 0.9318], ["O", 0.5597, 0.7132, 0.8422], ["O", 0.361, 0.0578, 0.6456], ["Si", 0.8944, 0.601, 0.8226], ["O", 0.8188, 0.1229, 0.6005], ["O", 0.6964, 0.3664, 0.6025], ["O", 0.7575, 0.6942, 0.7365], ["Sr", 0.2892, 0.9114, 0.8133], ["Sr", 0.8078, 0.01, 0.9325], ["N", 0.1778, 0.8594, 0.9627], ["O", 0.2368, 0.4398, 0.7106], ["O", 0.0111, 0.7933, 0.9204], ["Sr", 0.3987, 0.9034, 0.9434], ["Sr", 0.4949, 0.3897, 0.944], ["Sr", 0.6437, 0.2411, 0.8097], ["Si", 0.7779, 0.4796, 0.6697], ["Si", 0.1431, 0.1603, 0.9525], ["Si", 0.9831, 0.8307, 0.6135], ["O", 0.8784, 0.702, 0.9637], ["Sr", 0.4705, 0.4948, 0.8023], ["O", 0.2965, 0.1961, 0.965], ["O", 0.8182, 0.4848, 0.7989], ["O", 0.8998, 0.0675, 0.8597], ["Si", 0.8276, 0.0474, 0.8305], ["O", 0.2128, 0.372, 0.8138], ["N", 0.3964, 0.1519, 0.7861], ["Si", 0.9625, 0.7728, 0.6766], ["O", 0.4948, 0.3446, 0.8359], ["O", 0.0567, 0.3489, 0.7723], ["O", 0.1154, 0.5165, 0.8823], ["Si", 0.0941, 0.2589, 0.7931], ["N", 0.6685, 0.329, 0.9603], ["O", 0.0637, 0.6605, 0.7487], ["O", 0.1076, 0.2727, 0.9669], ["Si", 0.5303, 0.2119, 0.8992], ["Si", 0.2478, 0.103, 0.7677], ["Si", 0.8104, 0.9782, 0.6125], ["O", 0.2844, 0.8525, 0.9019], ["O", 0.8468, 0.2592, 0.931], ["Si", 0.7606, 0.8111, 0.7155], ["O", 0.9479, 0.1807, 0.8129], ["Sr", 0.1207, 0.5643, 0.7938], ["N", 0.6526, 0.9915, 0.8263], ["O", 0.4211, 0.499, 0.6711], ["N", 0.3741, 0.6546, 0.9573], ["Sr", 0.9767, 0.0456, 0.6734], ["O", 0.1525, 0.994, 0.8887], ["N", 0.1589, 0.5008, 0.5901], ["O", 0.0228, 0.5125, 0.9622], ["O", 0.1912, 0.5228, 0.664], ["O", 0.6245, 0.2314, 0.7539], ["N", 0.6754, 0.4982, 0.6474], ["Sr", 0.083, 0.5819, 0.6304], ["Sr", 0.1462, 0.4521, 0.9334], ["Sr", 0.6195, 0.7115, 0.6535], ["O", 0.6122, 0.1213, 0.6955], ["Sr", 0.8015, 0.4976, 0.7481], ["O", 0.7798, 0.9829, 0.6444], ["Si", 0.5262, 0.7118, 0.9393], ["O", 0.2976, 0.7901, 0.7755], ["N", 0.8578, 0.6615, 0.6029], ["Si", 0.2109, 0.8087, 0.7514], ["Sr", 0.3363, 0.0385, 0.6959], ["O", 0.2537, 0.7169, 0.8441], ["N", 0.153, 0.8607, 0.6053], ["Sr", 0.9083, 0.8774, 0.7699], ["O", 0.984, 0.533, 0.8388], ["Si", 0.0261, 0.8409, 0.9534], ["Si", 0.7402, 0.2787, 0.697], ["Sr", 0.9895, 0.8934, 0.8476], ["Sr", 0.1148, 0.5828, 0.7059], ["N", 0.8504, 0.9789, 0.725], ["Si", 0.2387, 0.1552, 0.9004], ["O", 0.5576, 0.5059, 0.602], ["O", 0.4454, 0.9901, 0.6021], ["Sr", 0.4749, 0.8505, 0.8726], ["O", 0.5331, 0.5923, 0.9206], ["N", 0.1219, 0.141, 0.7757], ["O", 0.0588, 0.7317, 0.8738], ["O", 0.3046, 0.8476, 0.724], ["N", 0.6668, 0.0705, 0.9681], ["O", 0.798, 0.6291, 0.8428], ["Si", 0.6302, 0.8252, 0.8174], ["O", 0.9704, 0.8381, 0.6461], ["Sr", 0.3965, 0.3182, 0.6384], ["Sr", 0.493, 0.5161, 0.7202], ["Sr", 0.1003, 0.3078, 0.8596], ["O", 0.8185, 0.7762, 0.6861], ["O", 0.8139, 0.8996, 0.8169], ["N", 0.0118, 0.9914, 0.9601]]}, "definitions": "The barrier for holes is the channel's valence edge less the insulator's, and that for electrons is the insulator's conduction edge less the channel's. By our own rule, the glass's valence edge passes over one filled level for every 20 anions, which in oxides usually puts it 0.2 to 0.7 eV under the highest, and with nitrogen can put it further. Its conduction edge passes over up to as many empty levels that are spread over fewer than ten atoms.", "notes_on_the_results": {"known_limit": "Against 12 measured cases on GaN and SiC, ten of this method's conduction edges were within about 0.8 eV, as often high as low. MgO's was about 3 eV too low, and that of an oxide of Al and Ti 1.5 eV too high. So a change in the barrier for electrons between insulators was no better than predicting none. "}, "run_times": ["r²SCAN and HSE06 on the channel's crystal (4 atoms): 11 s on 16 vCPUs (Intel Xeon).", "melt, quench and vibrations of the glass with PET-MAD, 6 runs (109 atoms): 3,058 to 3,167 s each on 4 vCPUs (AMD EPYC).", "r²SCAN relaxation of the glass in the DFT code, 6 runs (109 atoms): 121 to 418 s each on 16 vCPUs (AMD EPYC, Intel Xeon).", "levels of the glass in the DFT code, once with HSE06 and twice with dielectric-dependent PBE0, 6 runs (109 atoms): 290 to 366 s each on 16 vCPUs (Intel Xeon).", "melt and quench of the insulator on the channel with PET-MAD, 10 runs (294 atoms): 834 to 1,782 s each on 16 vCPUs (AMD EPYC, Intel Xeon).", "r²SCAN relaxation of the stack in the DFT code, 10 runs (384 atoms): 383 to 1,456 s each on 16 vCPUs (Intel Xeon)."]}